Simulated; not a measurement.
{"formula": "Y3NbFe8", "space_group": "R3m", "property": "Bader charges", "method": {"name": "r²SCAN, with Bader's analysis of the density", "program": "our DFT code", "known_error": "In our tests on over 100 crystals, our DFT code's and VASP's mean charges of an element differed by 0.01 e in the median, and by about 0.3 e at most, in perchlorates, where our DFT code's match a calculation with all the electrons."}, "notes": ["Sites are numbered by element in the order of the structure's list, and are given only where an element's atoms differ by 0.05 e or more.", "A Bader charge is not an oxidation state: in a salt it's usually smaller, and in an alloy it also counts how the atoms share the space.", "Our own script averages the atoms' charges, and gives any maximum of the density on a bond between two like atoms of a non-metal or metalloid to those atoms.", "Electrons between the atoms, as in an electride, count as an atom's unless the density has a maximum there.", "The remaining notes are on the crystal's structure and ground state.", "r²SCAN puts the magnetic metals Cr, Fe and Co too low in energy beside many of their compounds, so one that has been made can seem unstable, most of all where that element is among its competing phases.", "r²SCAN can give a metal moments that are too large, or that the real one lacks, and can choose the wrong order."], "structure": {"cell": {"a": 5.126, "c": 25.099}, "sites": [["Y", "3a", 0, 0, 0], ["Y", "3a", 0, 0, 0.1258], ["Y", "3a", 0, 0, 0.5021], ["Nb", "3a", 0, 0, 0.6264], ["Fe", "3a", 0, 0, 0.313], ["Fe", "3a", 0, 0, 0.8133], ["Fe", "9b", 0.166, 0.834, 0.8987], ["Fe", "9b", 0.1679, 0.8321, 0.3941]], "relaxed_in": "r²SCAN", "starting_structure": "a calculated one from the Alexandria database"}, "values": {"mean_charges_e": {"Y": 1.43, "Nb": 0.6, "Fe": -0.61}, "charges_of_unlike_sites_e": {"Y1": 1.47, "Y2": 1.39, "Y3": 1.42, "Fe1": -0.51, "Fe2": -0.71, "Fe3": -0.59, "Fe4": -0.63}, "mean_basin_volumes_Å3": {"Y": 14.6, "Nb": 18.0, "Fe": 16.1}}, "ground_state": {"method": "r²SCAN", "program": "our DFT code", "energy_above_hull_meV_per_atom": 51, "magnetic_order": "ferrimagnetic"}, "run_times": {"this_property": ["Our DFT code, r²SCAN single point with Bader charges (12 atoms, 500 k-points, spin-polarised): 69 s on 16 vCPUs (AMD EPYC)."]}}